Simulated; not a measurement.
{"formula": "Na3AgO2", "space_group": "Ibam", "property": "lattice thermal conductivity", "of": {"temperature_K": 600}, "method": {"name": "the phonons' Boltzmann equation with three-phonon, four-phonon and isotope scattering, and wave-like tunnelling between branches, on forces from r²SCAN", "program": "The DFT code, phono3py 4.13 and FourPhonon 1.3, with our own scripts for the force constants", "known_error": "In our tests near 300 K, some in PBEsol, crystals that were too anharmonic for this method or had imaginary modes came out at 0.3 to 4 times the measured value."}, "notes": ["An element's sites are numbered in the order in which the structure lists them.", "Wavevectors q are in the reciprocal axes of the conventional cell. After ≡ comes the shortest equivalent one.", "The remaining notes are on the crystal's structure and ground state.", "r²SCAN puts Cu's and Ag's filled d levels too high, so such a compound's gap is typically 0.8 to 1.5 eV too narrow, and can close."], "caution": "Some of these results are doubtful; see the notes after them.", "structure": {"cell": {"a": 5.432, "b": 10.843, "c": 5.882}, "sites": [["Na", "4a", 0, 0, 0.25], ["Na", "8g", 0, 0.2604, 0.25], ["Ag", "4d", 0.5, 0, 0], ["O", "8j", 0.2258, 0.1353, 0]], "relaxed_in": "r²SCAN", "starting_structure": "a measured one from the Crystallography Open Database"}, "values": {"conductivity_W_per_m_K": null}, "ground_state": {"method": "r²SCAN", "program": "dft", "energy_above_hull_meV_per_atom": 0, "magnetic_order": "none"}, "notes_on_the_results": {"notes": ["The conductivity isn't settled, since in displacements as large as thermal motion's at 600 K the cubic forces are 33.8% of the harmonic ones, and we trust force constants of the lattice at rest only up to 30%. The fitted force constants give no imaginary phonon.", "Its phonons' widths are on average 8.5% of their frequencies, where we trust this perturbation theory only up to 8%. The solution itself came to 2.18 W/(m K), as a mean over directions. That and the figures below may be far off, and count as no values. In our tests, crystals that were too anharmonic mostly came out at 0.4 to 0.9 times their measured conductivities, but CuI at 4 times. The force constants were fitted to the forces in 118 randomly displaced supercells, with Born charges found by perturbation theory with r²SCAN.", "By direction, the solution came to 2.33 W/(m K) along a, 1.85 along b and 2.35 along c.", "The heat capacity is 2.78 MJ/(m³ K). In displacements as large as classical thermal motion's, the cubic forces are 34% of the harmonic ones. The strongest bonds set that figure, which says little of a loosely held atom. Over all the modes, most of which carry little heat, the phonons' widths are on average 8.5% of their frequencies. Four-phonon collisions make 14% of the scattering of those that carry the heat.", "Half of the heat is carried by phonons below 60 cm⁻¹, and nine tenths below 217, in a spectrum that reaches 547 and whose widest gap runs from 389 to 419. Half is carried by free paths of over 11 nm, in modes that hold 1.1% of the heat capacity. Half is carried by phonons that are faster than 2.5 km/s, and half by those that live longer than 4.4 ps. These medians follow whichever modes still carry the heat, so more scattering can raise them.", "By frequency, 39% of the heat is carried below 50 cm⁻¹, and from there, in steps of 25 cm⁻¹, the shares are 28, 7, 2, 2, 4, 4, 5 and 4%, with 5% above 250. By branch, counted from the lowest at each wavevector, the first 6 carry 20, 31, 23, 1, 1 and 1%, and the other 30 together 24%.", "These are the 8 modes with the largest shares of the heat on this mesh of 810 wavevectors, each with its number of equivalent wavevectors, its frequency, speed and lifetime, and their joint share: branch 3 at q = (1/9, 0, 0), ×2, 35 cm⁻¹, 4.9 km/s, 18 ps, 3.0%; branch 2 at q = (0, 1/5, 1/9), ×4, 26 cm⁻¹, 2.9 km/s, 27 ps, 2.3%; branch 3 at q = (0, 1/5, 0), ×2, 32 cm⁻¹, 5.1 km/s, 15 ps, 2.3%; branch 2 at q = (1/9, 0, 1/9), ×4, 28 cm⁻¹, 2.9 km/s, 24 ps, 2.2%; branch 3 at q = (0, 0, 1/9), ×2, 31 cm⁻¹, 4.8 km/s, 15 ps, 2.0%; branch 2 at q = (1/9, 1/5, 1/9), ×8, 32 cm⁻¹, 2.8 km/s, 13 ps, 1.9%; branch 1 at q = (1/9, 1/5, 1/9), ×8, 31 cm⁻¹, 2.8 km/s, 12 ps, 1.7%; branch 2 at q = (1/9, 1/5, 0), ×4, 27 cm⁻¹, 2.9 km/s, 18 ps, 1.7%. The modes nearest Γ also stand for the longer waves that the mesh misses, so their shares, and those of the lowest frequencies, depend on the mesh.", "It would be 15% higher without four-phonon scattering, the same with one isotope of each element, and the same by relaxation times. Tunnelling between modes gives 18% of it, or 0.40 W/(m K), which is left out of the shares of the heat above. Our own correction for the longest sound waves, which phono3py's mesh samples poorly, gives 9% of the conductivity. In grains of 100 nm, whose walls scatter every phonon, it is 1.87 W/(m K), or 86% as much. That includes 0.40 W/(m K) of tunnelling, which was calculated again with the walls' scattering added to the modes' widths. Of the heat in those grains, tunnelling aside, half is carried below 66 cm⁻¹ and nine tenths below 226, and the lowest three branches carry 68%. With tunnelling, the conductivity within such a grain is 2.01 W/(m K) along a, 1.55 along b and 2.06 along c. Tunnelling isn't calculated again for the mean values without four-phonon scattering and with one isotope of each element, but is held at 0.40 W/(m K).", "By the fitted force constants, the lowest optical mode at Γ is 100 cm⁻¹, with 81% of its kinetic energy on Ag and 14% on Na (14% on Na2); and the lowest mode of the waves that double the cell, at the zone-boundary point q = (0, 0, 1) ≡ (0, 1, 0), is 64 cm⁻¹, moving the atoms mostly along a, with 79% of its kinetic energy on Ag and 15% on Na (14% on Na1). A mode can be low because its atoms are heavy, so these shares needn't show which atom is held most loosely.", "At 600 K its phonons are strongly damped. Heat then also shifts their frequencies, which is left out, and can change the value by a third or more.", "A separate calculation of its harmonic spectrum, by frozen waves, found no imaginary mode at its own wavevectors.", "The remaining notes are on the crystal's structure and ground state.", "Learned potentials relaxed some other structures of this formula and put them higher, and DFT didn't calculate them, so one may still be lower."]}, "run_times": {"this_property": ["Drawing of randomly displaced supercells: 2 s on 4 vCPUs (AMD EPYC).", "r²SCAN single point, 92 runs: from 7 s (36 atoms, 18 k-points) to 18 s (60 atoms, 12 k-points) on 16 vCPUs (AMD EPYC), summing to 18 min.", "r²SCAN single point, 30 runs: from 12 s (36 atoms, 9 k-points) to 23 s (48 atoms, 2×2×2 k-mesh) on 4 vCPUs (AMD EPYC), summing to 8.7 min.", "r²SCAN DFPT permittivity and Born charges with their ground state (12 atoms, 96 k-points, further k-points of its own for the field's response): 19 s on 16 vCPUs (AMD EPYC).", "phono3py and FourPhonon, phonon Boltzmann transport with three-phonon scattering and randomly sampled four-phonon processes, after a fit of force constants to given forces (12 atoms, 810 three-phonon q-points): 4.2 min on 16 vCPUs (AMD EPYC).", "Together these used 6.6 vCPU-hours."]}}